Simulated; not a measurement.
{"formula": "BaSO4", "space_group": "Pnma", "property": "relaxed structure and ground state", "method": {"name": "r²SCAN0", "program": "dft", "in_general": "The crystal is relaxed with density functional theory in a plane-wave PAW code, using r²SCAN0, a hybrid of r²SCAN with a quarter of exact exchange, with spin. DFT starts from a learned potential's guess (PET-MAD or PET-OMat) where that lies near the starting structure, and from the starting structure too where the guess goes far. A few collinear magnetic orders are tried wherever a moment survives, and the relaxation keeps the starting symmetry unless such an order lowers it. All this is at 0 K, for perfectly ordered crystals, without zero-point energy, spin–orbit coupling, a Hubbard U or long-range dispersion forces. Here r²SCAN relaxes each crystal first and searches its magnetic orders. r²SCAN0 then relaxes it again on a coarser k-mesh, and its energy is corrected to the usual mesh by the change that r²SCAN shows between the two. In HSE06, where we tested it, that leaves an error of about 2 meV per atom in an insulator, and up to 20 in a metal. Where both functionals give a crystal no moments and a gap of over 0.15 eV, and r²SCAN shows that the coarser mesh displaces its structure, that is corrected in the same way."}, "values": {"volume_Å3_per_atom": 14.35, "density_g_per_cm3": 4.5, "formation_energy_eV_per_atom": -2.506, "band_gap_eV": 9.44, "least_direct_gap_eV": 9.5, "magnetic_order": "none"}, "structure": {"cell": {"a": 8.851, "b": 5.447, "c": 7.141}, "sites": [["Ba", "4c", 0.1847, 0.25, 0.1573], ["S", "4c", 0.0632, 0.25, 0.6904], ["O", "4c", 0.1843, 0.25, 0.5506], ["O", "4c", 0.4138, 0.25, 0.8945], ["O", "8d", 0.0801, 0.0309, 0.8105]], "relaxed_in": "r²SCAN0", "starting_structure": "a measured one from the Crystallography Open Database", "before_relaxation": {"space_group": "Pnma", "cell": {"a": 8.881, "b": 5.454, "c": 7.157}, "sites": [["Ba", "4c", 0.1845, 0.25, 0.1584], ["S", "4c", 0.0625, 0.25, 0.691], ["O", "4c", 0.1824, 0.25, 0.5501], ["O", "4c", 0.412, 0.25, 0.8927], ["O", "8d", 0.0806, 0.0301, 0.8111]]}}, "measured": ["Measured at 293 K: a = 8.881 Å, b = 5.454 Å and c = 7.157 Å (Paulsen et al., Zeitschrift für Kristallographie - New Crystal Structures, 2023; COD 8107510). The relaxed volume is 0.7% smaller. In the measured cell, the relaxed fractional coordinates put every atom within 0.03 Å of its measured place."], "notes_on_the_results": {"notes": ["Relaxed BaSO₄: space group Pnma, 24 atoms in the primitive cell, 14.35 Å³ per atom, 4.50 g/cm³", "Neighbours: Ba has 12 O at 2.76 to 3.32 Å. S has 4 O (1 at 1.45, 1 at 1.46 and 2 at 1.48 Å). O1 has 1 S at 1.46 Å and 3 Ba (1 at 2.81 and 2 at 3.06 Å). O2 has 1 S at 1.45 Å and 3 Ba (1 at 2.76 and 2 at 3.32 Å). O3 has 1 S at 1.48 Å and 3 Ba (2 at 2.81 and 1 at 2.90 Å). The shortest Ba–S distance is 3.50 Å.", "Formation energy: −2.506 eV per atom, from bcc Ba (space group Im-3m), orthorhombic S₈ (space group Fddd) and O₂ molecules.", "Magnetism: no moments.", "r²SCAN had relaxed the crystal to 14.52 Å³ per atom.", "Band gap (r²SCAN0): 9.44 eV, indirect, from a point near k = (0, 0, 0.33) to Γ. At their nearest, the two edges' k-points lie 0.29 Å⁻¹ apart. The least direct gap is 9.50 eV, at Γ. On this structure r²SCAN's gap is 7.16 eV, and its least direct gap is 7.22 eV. Here k is in the reciprocal axes of the conventional cell."]}, "run_times": {"this_calculation": ["The learned potential PET-MAD, first guess at the structure, which DFT may not use (24 atoms): 11 s on 4 vCPUs (Intel Xeon).", "r²SCAN single point, 3 runs (24 atoms): from 4 s (12 k-points) to 34 s (120 k-points) on 4 vCPUs, summing to 71 s.", "r²SCAN single point (24 atoms, 120 k-points): 5 s on 16 vCPUs (AMD EPYC).", "r²SCAN relaxation (24 atoms, 36 k-points, 7 steps): 65 s on 4 vCPUs (Intel Xeon 6975P-C).", "r²SCAN0 relaxation (24 atoms, 12 k-points, 6 steps): 3.8 min on 16 vCPUs (Intel Xeon).", "r²SCAN single point with band energies, 2 runs (24 atoms, 36 k-points): 6 s (bands at 20 k-points) and 9 s (bands at 56 k-points) on 16 vCPUs (AMD EPYC).", "r²SCAN single point with band energies (24 atoms, 36 k-points, bands at 13 k-points): 11 s on 4 vCPUs (AMD EPYC).", "r²SCAN0 single point with band energies (24 atoms, 24 k-points, bands at 3 k-points): 68 s on 16 vCPUs (AMD EPYC).", "Together these used 95 vCPU-minutes."]}}